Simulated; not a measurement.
{"series": "The cleavage of fluorite-type crystals on (1 0 0)", "what_changes": "the crystal", "about": "These values are gathered from the members' own records, and the series may have further members that aren't given here. A pair of members is compared in the methods that have both. The methods disagree on it if two put it in opposite orders, each by more than any stated margin, and it's otherwise too close to tell if one is within that margin. Signs are counted likewise. A percentage is null where the mean size is within the margin. Agreement between methods doesn't show that they're right.", "quantities": [{"quantity": "the lowest relaxed work of separation, in J/m²", "methods_and_checks": [{"for": ["CaF2", "SrF2", "BaF2", "CeO2"], "about": "The work of separation is the energy to part the crystal at a cut, per unit area, and so is the sum of the two new faces' energies. The rigid one moves the two sides apart with no atom relaxed, and the traction is its slope with the opening. r²SCAN relaxed a member in VASP 6.6.1 (a patched build), and any other functional is a single point on its structures, strained to its own lattice but for HSE06 and r²SCAN+rVV10. On the cases calculated so far, the main method missed its check against published measurements, most of them taken from abstracts or at second hand: Griffith's toughness was off by 31% (0.18 MPa√m) at the median of 37 measured planes of brittle crystals, and too low in 25, and the order was right in 92% of the pairs whose measurements differ by over 30%. The plane of lowest toughness was one that is seen to cleave most readily in 36 of 47 crystals."}, {"for": ["CoSi2", "NiSi2", "PtAl2", "AuAl2"], "about": "The work of separation is the energy to part the crystal at a cut, per unit area, and so is the sum of the two new faces' energies. The rigid one moves the two sides apart with no atom relaxed, and the traction is its slope with the opening. r²SCAN relaxed a member in VASP 6.6.1 (a patched build), and any other functional is a single point on its structures, strained to its own lattice but for HSE06 and r²SCAN+rVV10. The main method missed its check against published measurements, most of them taken from abstracts or at second hand: Griffith's toughness was off by 64% (1.3 MPa√m) at the median of 12 measured planes of metallic crystals, and too low in 9, as plastic flow adds to the real one, and the order was right in 60% of the pairs whose measurements differ by over 30%. The plane of lowest toughness was one that is seen to cleave most readily in 36 of 47 crystals."}], "members": [{"member": "CaF2", "note": "The wider slab's relaxation reaches its held middle, whose bonds changed by up to 6.7% and whose forces reach 0.3 eV/Å. So a thicker slab may give a lower work.", "r2SCAN": 1.907, "PBEsol": 1.645, "r2SCAN+rVV10": 2.2, "HSE06": 1.588}, {"member": "CoSi2", "note": "From either of two starts, a single point for PBEsol's value kept under half the moments of the state that it repeats, so it may be another magnetic state's. From either of two starts, a single point for RPBE's value kept under half the moments of the state that it repeats, so it may be another magnetic state's. r²SCAN gave the host's atoms at the faces moments of up to 1.16 μB, though the crystal isn't a magnet. It tends to overstate metals' magnetism.", "r2SCAN": 4.93, "PBEsol": 5.12, "RPBE": 4.04, "r2SCAN+rVV10": 5.45}, {"member": "NiSi2", "r2SCAN": 2.98, "PBEsol": 3.17, "RPBE": 2.32, "r2SCAN+rVV10": 3.47}, {"member": "SrF2", "note": "The wider slab's relaxation reaches its held middle, whose bonds changed by up to 5.0% and whose forces reach 0.2 eV/Å. So a thicker slab may give a lower work.", "r2SCAN": 1.735, "PBEsol": 1.528, "r2SCAN+rVV10": 1.989, "HSE06": 1.475}, {"member": "BaF2", "r2SCAN": 1.373, "PBEsol": 1.216, "r2SCAN+rVV10": 1.613, "HSE06": 1.162}, {"member": "CeO2", "note": "The wider slab's relaxation reaches its held middle, whose bonds changed by up to 6.7% and whose forces reach 0.5 eV/Å. So a thicker slab may give a lower work.", "r2SCAN": 3.16, "PBEsol": 3.02, "r2SCAN+rVV10": 3.7, "HSE06": 2.91}, {"member": "PtAl2", "r2SCAN": 3.48, "PBEsol": 3.43, "RPBE": 2.8, "r2SCAN+rVV10": 3.85}, {"member": "AuAl2", "r2SCAN": 3.13, "PBEsol": 3.15, "RPBE": 2.36, "r2SCAN+rVV10": 3.51}], "agreement": {"margin": 0.03, "all methods": {"on_each_member's_sign": {"agree": 8, "disagree": 0}, "on_each_pair's_order": {"agree": 25, "disagree": 2, "too_close_to_tell": 1}}, "PBEsol against r2SCAN": {"on_each_member's_sign": {"agree": 8, "disagree": 0}, "on_each_pair's_order": {"agree": 25, "disagree": 1, "too_close_to_tell": 2}, "mean_difference": -0.052, "mean_absolute_difference_as_percent_of_the_mean_size": 5.4, "mean_absolute_difference_in_changes_between_members_as_percent_of_their_mean_size": 15.4}, "r2SCAN+rVV10 against r2SCAN": {"on_each_member's_sign": {"agree": 8, "disagree": 0}, "on_each_pair's_order": {"agree": 27, "disagree": 0, "too_close_to_tell": 1}, "mean_difference": 0.386, "mean_absolute_difference_as_percent_of_the_mean_size": 13.6, "mean_absolute_difference_in_changes_between_members_as_percent_of_their_mean_size": 10.7}, "HSE06 against r2SCAN": {"on_each_member's_sign": {"agree": 4, "disagree": 0}, "on_each_pair's_order": {"agree": 6, "disagree": 0}, "mean_difference": -0.26, "mean_absolute_difference_as_percent_of_the_mean_size": 12.7, "mean_absolute_difference_in_changes_between_members_as_percent_of_their_mean_size": 6.0}, "RPBE against r2SCAN": {"on_each_member's_sign": {"agree": 4, "disagree": 0}, "on_each_pair's_order": {"agree": 6, "disagree": 0}, "mean_difference": -0.75, "mean_absolute_difference_as_percent_of_the_mean_size": 20.7, "mean_absolute_difference_in_changes_between_members_as_percent_of_their_mean_size": 12.6}}}, {"quantity": "the rigid work of separation, in J/m²", "methods_and_checks": [{"for": ["CaF2", "SrF2", "BaF2", "CeO2"], "about": "The work of separation is the energy to part the crystal at a cut, per unit area, and so is the sum of the two new faces' energies. The rigid one moves the two sides apart with no atom relaxed, and the traction is its slope with the opening. r²SCAN relaxed a member in VASP 6.6.1 (a patched build), and any other functional is a single point on its structures, strained to its own lattice but for HSE06 and r²SCAN+rVV10. On the cases calculated so far, the main method missed its check against published measurements, most of them taken from abstracts or at second hand: Griffith's toughness was off by 31% (0.18 MPa√m) at the median of 37 measured planes of brittle crystals, and too low in 25, and the order was right in 92% of the pairs whose measurements differ by over 30%. The plane of lowest toughness was one that is seen to cleave most readily in 36 of 47 crystals."}, {"for": ["CoSi2", "NiSi2", "PtAl2", "AuAl2"], "about": "The work of separation is the energy to part the crystal at a cut, per unit area, and so is the sum of the two new faces' energies. The rigid one moves the two sides apart with no atom relaxed, and the traction is its slope with the opening. r²SCAN relaxed a member in VASP 6.6.1 (a patched build), and any other functional is a single point on its structures, strained to its own lattice but for HSE06 and r²SCAN+rVV10. The main method missed its check against published measurements, most of them taken from abstracts or at second hand: Griffith's toughness was off by 64% (1.3 MPa√m) at the median of 12 measured planes of metallic crystals, and too low in 9, as plastic flow adds to the real one, and the order was right in 60% of the pairs whose measurements differ by over 30%. The plane of lowest toughness was one that is seen to cleave most readily in 36 of 47 crystals."}], "members": [{"member": "CaF2", "note": "The wider slab's relaxation reaches its held middle, whose bonds changed by up to 6.7% and whose forces reach 0.3 eV/Å. So a thicker slab may give a lower work.", "r2SCAN": 2.73, "PBEsol": 2.47, "r2SCAN+rVV10": 3.0}, {"member": "CoSi2", "note": "From either of two starts, a single point for PBEsol's value kept under half the moments of the state that it repeats, so it may be another magnetic state's. From either of two starts, a single point for RPBE's value kept under half the moments of the state that it repeats, so it may be another magnetic state's. r²SCAN gave the host's atoms at the faces moments of up to 1.16 μB, though the crystal isn't a magnet. It tends to overstate metals' magnetism.", "r2SCAN": 5.24, "PBEsol": 5.31, "RPBE": 4.24, "r2SCAN+rVV10": 5.75}, {"member": "NiSi2", "r2SCAN": 3.94, "PBEsol": 4.02, "RPBE": 3.11, "r2SCAN+rVV10": 4.42}, {"member": "SrF2", "note": "The wider slab's relaxation reaches its held middle, whose bonds changed by up to 5.0% and whose forces reach 0.2 eV/Å. So a thicker slab may give a lower work.", "r2SCAN": 2.45, "PBEsol": 2.25, "r2SCAN+rVV10": 2.69}, {"member": "BaF2", "r2SCAN": 2.04, "PBEsol": 1.895, "r2SCAN+rVV10": 2.26}, {"member": "CeO2", "note": "The wider slab's relaxation reaches its held middle, whose bonds changed by up to 6.7% and whose forces reach 0.5 eV/Å. So a thicker slab may give a lower work.", "r2SCAN": 4.8, "PBEsol": 4.58, "r2SCAN+rVV10": 5.28}, {"member": "PtAl2", "r2SCAN": 3.93, "PBEsol": 3.99, "RPBE": 3.18, "r2SCAN+rVV10": 4.32}, {"member": "AuAl2", "r2SCAN": 3.45, "PBEsol": 3.45, "RPBE": 2.63, "r2SCAN+rVV10": 3.82}], "agreement": {"margin": 0.03, "all methods": {"on_each_member's_sign": {"agree": 8, "disagree": 0}, "on_each_pair's_order": {"agree": 27, "disagree": 1}}, "PBEsol against r2SCAN": {"on_each_member's_sign": {"agree": 8, "disagree": 0}, "on_each_pair's_order": {"agree": 27, "disagree": 0, "too_close_to_tell": 1}, "mean_difference": -0.0769, "mean_absolute_difference_as_percent_of_the_mean_size": 3.6, "mean_absolute_difference_in_changes_between_members_as_percent_of_their_mean_size": 12.4}, "r2SCAN+rVV10 against r2SCAN": {"on_each_member's_sign": {"agree": 8, "disagree": 0}, "on_each_pair's_order": {"agree": 27, "disagree": 0, "too_close_to_tell": 1}, "mean_difference": 0.37, "mean_absolute_difference_as_percent_of_the_mean_size": 10.4, "mean_absolute_difference_in_changes_between_members_as_percent_of_their_mean_size": 10.1}, "RPBE against r2SCAN": {"on_each_member's_sign": {"agree": 4, "disagree": 0}, "on_each_pair's_order": {"agree": 5, "disagree": 0, "too_close_to_tell": 1}, "mean_difference": -0.85, "mean_absolute_difference_as_percent_of_the_mean_size": 20.5, "mean_absolute_difference_in_changes_between_members_as_percent_of_their_mean_size": 14.1}}}, {"quantity": "the peak of the rigid traction, in GPa", "methods_and_checks": [{"for": ["CaF2", "SrF2", "BaF2", "CeO2"], "about": "The work of separation is the energy to part the crystal at a cut, per unit area, and so is the sum of the two new faces' energies. The rigid one moves the two sides apart with no atom relaxed, and the traction is its slope with the opening. r²SCAN relaxed a member in VASP 6.6.1 (a patched build), and any other functional is a single point on its structures, strained to its own lattice but for HSE06 and r²SCAN+rVV10. On the cases calculated so far, the main method missed its check against published measurements, most of them taken from abstracts or at second hand: Griffith's toughness was off by 31% (0.18 MPa√m) at the median of 37 measured planes of brittle crystals, and too low in 25, and the order was right in 92% of the pairs whose measurements differ by over 30%. The plane of lowest toughness was one that is seen to cleave most readily in 36 of 47 crystals."}, {"for": ["CoSi2", "NiSi2", "PtAl2", "AuAl2"], "about": "The work of separation is the energy to part the crystal at a cut, per unit area, and so is the sum of the two new faces' energies. The rigid one moves the two sides apart with no atom relaxed, and the traction is its slope with the opening. r²SCAN relaxed a member in VASP 6.6.1 (a patched build), and any other functional is a single point on its structures, strained to its own lattice but for HSE06 and r²SCAN+rVV10. The main method missed its check against published measurements, most of them taken from abstracts or at second hand: Griffith's toughness was off by 64% (1.3 MPa√m) at the median of 12 measured planes of metallic crystals, and too low in 9, as plastic flow adds to the real one, and the order was right in 60% of the pairs whose measurements differ by over 30%. The plane of lowest toughness was one that is seen to cleave most readily in 36 of 47 crystals."}], "members": [{"member": "CaF2", "note": "The wider slab's relaxation reaches its held middle, whose bonds changed by up to 6.7% and whose forces reach 0.3 eV/Å. So a thicker slab may give a lower work.", "r2SCAN": 19.0, "PBEsol": 17.8, "r2SCAN+rVV10": 20.0}, {"member": "CoSi2", "note": "From either of two starts, a single point for PBEsol's value kept under half the moments of the state that it repeats, so it may be another magnetic state's. From either of two starts, a single point for RPBE's value kept under half the moments of the state that it repeats, so it may be another magnetic state's. r²SCAN gave the host's atoms at the faces moments of up to 1.16 μB, though the crystal isn't a magnet. It tends to overstate metals' magnetism.", "r2SCAN": 30.9, "PBEsol": 31.1, "RPBE": 25.8, "r2SCAN+rVV10": 31.9}, {"member": "NiSi2", "r2SCAN": 26.6, "PBEsol": 26.1, "RPBE": 21.6, "r2SCAN+rVV10": 27.6}, {"member": "SrF2", "note": "The wider slab's relaxation reaches its held middle, whose bonds changed by up to 5.0% and whose forces reach 0.2 eV/Å. So a thicker slab may give a lower work.", "r2SCAN": 16.0, "PBEsol": 15.1, "r2SCAN+rVV10": 16.8}, {"member": "BaF2", "r2SCAN": 12.3, "PBEsol": 12.0, "r2SCAN+rVV10": 13.1}, {"member": "CeO2", "note": "The wider slab's relaxation reaches its held middle, whose bonds changed by up to 6.7% and whose forces reach 0.5 eV/Å. So a thicker slab may give a lower work.", "r2SCAN": 34.6, "PBEsol": 34.3, "r2SCAN+rVV10": 36.0}, {"member": "PtAl2", "r2SCAN": 23.0, "PBEsol": 22.9, "RPBE": 19.4, "r2SCAN+rVV10": 23.8}, {"member": "AuAl2", "r2SCAN": 20.4, "PBEsol": 20.2, "RPBE": 16.8, "r2SCAN+rVV10": 21.1}], "agreement": {"margin": 0.3, "all methods": {"on_each_member's_sign": {"agree": 8, "disagree": 0}, "on_each_pair's_order": {"agree": 28, "disagree": 0}}, "PBEsol against r2SCAN": {"on_each_member's_sign": {"agree": 8, "disagree": 0}, "on_each_pair's_order": {"agree": 28, "disagree": 0}, "mean_difference": -0.413, "mean_absolute_difference_as_percent_of_the_mean_size": 2.0, "mean_absolute_difference_in_changes_between_members_as_percent_of_their_mean_size": 5.7}, "r2SCAN+rVV10 against r2SCAN": {"on_each_member's_sign": {"agree": 8, "disagree": 0}, "on_each_pair's_order": {"agree": 28, "disagree": 0}, "mean_difference": 0.938, "mean_absolute_difference_as_percent_of_the_mean_size": 4.1, "mean_absolute_difference_in_changes_between_members_as_percent_of_their_mean_size": 2.6}, "RPBE against r2SCAN": {"on_each_member's_sign": {"agree": 4, "disagree": 0}, "on_each_pair's_order": {"agree": 6, "disagree": 0}, "mean_difference": -4.32, "mean_absolute_difference_as_percent_of_the_mean_size": 17.1, "mean_absolute_difference_in_changes_between_members_as_percent_of_their_mean_size": 16.8}}}, {"quantity": "Griffith's toughness at its least, in MPa√m", "methods_and_checks": [{"for": ["CaF2", "SrF2", "BaF2", "CeO2"], "about": "The work of separation is the energy to part the crystal at a cut, per unit area, and so is the sum of the two new faces' energies. The rigid one moves the two sides apart with no atom relaxed, and the traction is its slope with the opening. r²SCAN relaxed a member in VASP 6.6.1 (a patched build), and any other functional is a single point on its structures, strained to its own lattice but for HSE06 and r²SCAN+rVV10. On the cases calculated so far, the main method missed its check against published measurements, most of them taken from abstracts or at second hand: Griffith's toughness was off by 31% (0.18 MPa√m) at the median of 37 measured planes of brittle crystals, and too low in 25, and the order was right in 92% of the pairs whose measurements differ by over 30%. The plane of lowest toughness was one that is seen to cleave most readily in 36 of 47 crystals."}, {"for": ["CoSi2", "NiSi2", "PtAl2", "AuAl2"], "about": "The work of separation is the energy to part the crystal at a cut, per unit area, and so is the sum of the two new faces' energies. The rigid one moves the two sides apart with no atom relaxed, and the traction is its slope with the opening. r²SCAN relaxed a member in VASP 6.6.1 (a patched build), and any other functional is a single point on its structures, strained to its own lattice but for HSE06 and r²SCAN+rVV10. The main method missed its check against published measurements, most of them taken from abstracts or at second hand: Griffith's toughness was off by 64% (1.3 MPa√m) at the median of 12 measured planes of metallic crystals, and too low in 9, as plastic flow adds to the real one, and the order was right in 60% of the pairs whose measurements differ by over 30%. The plane of lowest toughness was one that is seen to cleave most readily in 36 of 47 crystals."}], "members": [{"member": "CaF2", "note": "The wider slab's relaxation reaches its held middle, whose bonds changed by up to 6.7% and whose forces reach 0.3 eV/Å. So a thicker slab may give a lower work.", "r2SCAN": 0.494}, {"member": "CoSi2", "note": "From either of two starts, a single point for PBEsol's value kept under half the moments of the state that it repeats, so it may be another magnetic state's. From either of two starts, a single point for RPBE's value kept under half the moments of the state that it repeats, so it may be another magnetic state's. r²SCAN gave the host's atoms at the faces moments of up to 1.16 μB, though the crystal isn't a magnet. It tends to overstate metals' magnetism.", "r2SCAN": 1.03}, {"member": "NiSi2", "r2SCAN": 0.7}, {"member": "SrF2", "note": "The wider slab's relaxation reaches its held middle, whose bonds changed by up to 5.0% and whose forces reach 0.2 eV/Å. So a thicker slab may give a lower work.", "r2SCAN": 0.42}, {"member": "BaF2", "r2SCAN": 0.32}, {"member": "CeO2", "note": "The wider slab's relaxation reaches its held middle, whose bonds changed by up to 6.7% and whose forces reach 0.5 eV/Å. So a thicker slab may give a lower work.", "r2SCAN": 0.87}, {"member": "PtAl2", "r2SCAN": 0.68}, {"member": "AuAl2", "r2SCAN": 0.61}]}]}